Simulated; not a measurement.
{"formula": "Y3ScZn4", "space_group": "R-3m", "property": "relaxed structure and formation energy", "method": {"name": "r²SCAN", "program": "dft", "known_error": "On alloys and other crystals with few anions or none in our tests, it missed measured formation enthalpies by 0.05 eV per atom and volumes by 1.5% on average. Its competing phases and elements may have used any of our builds. Put on one zero, their energies agreed within 0.13 meV per atom in nine of ten, but about one magnetic run in fifty ended in another state."}, "notes": ["A learned potential took the relaxation's first steps, and DFT finished it. No distortion of lower symmetry was looked for, except any that an order of spins or orbitals brings, so the crystal may be unstable against one.", "The hull is built from a list of measured and predicted phases of these elements, in the same method. Most of those were relaxed by a learned potential and then loosely by DFT, which in a few left the potential's cell as it was.", "In our tests the cohesive energies of 22 transition metals missed by 0.4 eV per atom on average, and a compound carries its elements' errors in proportion.", "The states at the Fermi level are averaged over about 0.1 eV.", "A label such as Y1 counts that element's sites, in the structure's order.", "The formation energy is relative to hcp Y (ferromagnetic in r²SCAN, unlike the real metal; the moments lower that metal by about 40 meV per Y atom), hcp Sc (ferromagnetic in r²SCAN, unlike the real metal; the moments lower that metal by about 40 meV per Sc atom) and hcp Zn.", "Our list of phases has no other structure of this formula, so none was compared."], "structure": {"cell": {"a": 4.961, "c": 24.379}, "sites": [["Y", "3a", 0, 0, 0], ["Y", "6c", 0, 0, 0.2474], ["Sc", "3b", 0, 0, 0.5], ["Zn", "6c", 0, 0, 0.1262], ["Zn", "6c", 0, 0, 0.3775]], "relaxed_in": "r²SCAN", "before_relaxation": {"source": "a calculated one from the Alexandria database", "space_group": "R-3m", "cell": {"a": 4.987, "c": 24.476}, "sites": [["Y", "3a", 0, 0, 0], ["Y", "6c", 0, 0, 0.2476], ["Sc", "3b", 0, 0, 0.5], ["Zn", "6c", 0, 0, 0.1263], ["Zn", "6c", 0, 0, 0.3774]]}}, "values": {"formation_energy_eV_per_atom": -0.375, "energy_above_hull_meV_per_atom": 15, "cohesive_energy_eV_per_atom": 3.16, "band_gap_eV": 0.0, "states_at_fermi_level_per_eV_per_atom": 0.89, "unenhanced_sommerfeld_coefficient_mJ_per_K2_per_mol_of_atoms": 2.09, "density_g_per_cm3": 5.49, "volume_Å3_per_atom": 21.65, "magnetic_order": "none", "dimensions_of_bonding": 3, "is_polar": false, "nearest_neighbours_Å": {"Y–Zn": 2.95, "Sc–Zn": 2.99}, "neighbours": {"Y1": "8 Zn (6 at 3.06 and 2 at 3.08 Å) and 6 Y at 3.55 Å", "Y2": "8 Zn at 2.95 to 3.17 Å, 3 Sc at 3.48 Å and 3 Y at 3.55 Å", "Sc": "8 Zn (2 at 2.99 and 6 at 3.03 Å) and 6 Y at 3.48 Å", "Zn1": "5 Y (1 at 2.95, 3 at 3.03 and 1 at 3.08 Å) and 3 Sc at 3.03 Å", "Zn2": "1 Sc at 2.99 Å and 7 Y (3 at 3.04, 3 at 3.06 and 1 at 3.17 Å)"}, "shortest_distances_of_other_pairs_Å": {"Zn–Zn": 3.48}, "lowest_mixture_of_other_formulas": [{"formula": "YZn", "space_group": "Pm-3m", "share_of_atoms": 0.75, "formation_energy_eV_per_atom": -0.385, "structure_is_from": "the Materials Project"}, {"formula": "ScZn", "space_group": "Pm-3m", "share_of_atoms": 0.25, "formation_energy_eV_per_atom": -0.407, "structure_is_from": "the Materials Project"}], "energy_above_that_mixture_meV_per_atom": 15}, "notes_on_the_results": {"notes": ["The relaxed crystal is itself among the listed phases, one from Alexandria.", "No lower state came from starting with parallel or opposed spins."]}, "run_times": {"relaxation_and_ground_state": ["The learned potential PET-MAD, first guess at the structure, which DFT may not use (8 atoms): 16 s on 4 vCPUs (Intel Xeon).", "r²SCAN single point, 9 runs (8 atoms): from 7 s (196 k-points, light settings) to 14 s (196 k-points, spin-polarised, light settings) on 4 vCPUs (AMD EPYC), summing to 99 s.", "r²SCAN single point, 2 runs (16 atoms, 128 k-points, spin-polarised, light settings): 10 to 13 s each on 16 vCPUs (AMD EPYC).", "r²SCAN relaxation (8 atoms, 256 k-points, 5 steps): 8 s on 16 vCPUs (AMD EPYC).", "r²SCAN single point with band energies (8 atoms, 256 k-points, bands at 150 k-points): 7 s on 16 vCPUs (AMD EPYC).", "Together these used 18 vCPU-minutes."]}}